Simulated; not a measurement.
{"formula": "Na5TbMo4O16", "space_group": "I4_1/a", "property": "electric field gradients and quadrupole couplings", "method": {"name": "r²SCAN", "program": "our DFT code", "known_error": "In our tests on 74 crystals, 83 quadrupole couplings of various elements lay typically 10% from the measured ones, and within 25% four times in five, though small ones can be far off."}, "notes": ["The gradients are for atoms at rest. Vzz is the tensor's principal value of largest size. A coupling is the size of eQVzz/h, for the isotope's tabulated quadrupole moment Q (Stone, IAEA, INDC(NDS)-0833, 2021). A site's number counts its element's sites in the structure's order.", "Any hyperfine field from the 4f moments of Tb is left out.", "The remaining notes are on the crystal's structure and ground state.", "Tb is calculated as trivalent, with its 4f electrons held in the core, so their moment and levels are left out. Its PAW file is pslibrary's, regenerated with an added f projector that was set by agreement with VASP.", "Tb's filled 4f level can really lie above the anions' bands, and narrow the gap greatly.", "The gap in r²SCAN is usually too narrow, unless a real 4f level lies inside it."], "caution": "Some of these results are doubtful; see the notes after them.", "values": {"sites": {"Na1": {"Vzz_1e21_V_per_m2": -1.03, "asymmetry": 0.0, "Vzz_axis": "along c", "isotope": "23Na", "quadrupole_coupling_size_MHz": 2.59, "highest_NQR_line_MHz": 1.3}, "Na2": {"Vzz_1e21_V_per_m2": 0.84, "asymmetry": 0.96, "Vzz_axis": "at 84° to its shortest bond (to O)", "isotope": "23Na", "quadrupole_coupling_size_MHz": 2.11, "highest_NQR_line_MHz": 1.2}, "Tb": {"Vzz_1e21_V_per_m2": null}, "Mo": {"Vzz_1e21_V_per_m2": -6.89, "asymmetry": 0.17, "isotope": "95Mo", "quadrupole_coupling_size_MHz": 3.67, "highest_NQR_line_MHz": 1.09}, "O1": {"Vzz_1e21_V_per_m2": 1.76, "asymmetry": 0.57, "isotope": "17O", "quadrupole_coupling_size_MHz": 1.09, "highest_NQR_line_MHz": 0.31}, "O2": {"Vzz_1e21_V_per_m2": 2.85, "asymmetry": 0.21, "isotope": "17O", "quadrupole_coupling_size_MHz": 1.76, "highest_NQR_line_MHz": 0.524}, "O3": {"Vzz_1e21_V_per_m2": 3.0, "asymmetry": 0.33, "isotope": "17O", "quadrupole_coupling_size_MHz": 1.86, "highest_NQR_line_MHz": 0.546}, "O4": {"Vzz_1e21_V_per_m2": 1.34, "asymmetry": 0.61, "isotope": "17O", "quadrupole_coupling_size_MHz": 0.83, "highest_NQR_line_MHz": 0.234}}}, "structure": {"origin_choice": 2, "cell": {"a": 11.396, "c": 11.337}, "sites": [["Na", "4a", 0, 0.25, 0.125], ["Na", "16f", 0.1209, 0.0458, 0.8436], ["Tb", "4b", 0, 0.25, 0.625], ["Mo", "16f", 0.0937, 0.0682, 0.3623], ["O", "16f", 0.0302, 0.3981, 0.275], ["O", "16f", 0.0611, 0.363, 0.7897], ["O", "16f", 0.0829, 0.4299, 0.5614], ["O", "16f", 0.1803, 0.4655, 0.9809]], "relaxed_in": "r²SCAN", "starting_structure": "a measured one from the Crystallography Open Database"}, "ground_state": {"method": "r²SCAN", "program": "our DFT code", "energy_above_hull_meV_per_atom": 0, "magnetic_order_without_4f_moments": "none"}, "notes_on_the_results": {"notes": ["In 10²¹ V/m², Vzz comes out as −4.23 (asymmetry 0.00) at Tb. That isn't given as a value, since the 4f electrons are frozen as a round shell, which leaves out their own gradient.", "Where the asymmetry is near 1, Vzz's sign and axis say little."]}, "run_times": {"this_property": ["Our DFT code, r²SCAN single point with electric field gradients (52 atoms, 4×4×4 k-mesh): 25 s on 16 vCPUs (AMD EPYC)."]}}